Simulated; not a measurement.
{"property": "XPS core-level shifts at a defect", "host": "α-Al₂O₃", "formula": "Al2O3", "space_group": "R-3c", "defect": "a vacancy of Al next to an interstitial H", "symbol": "v_Al–H_i(-2)", "charge": -2, "series": ["Core-level shifts of the host's atoms around an interstitial guest next to a vacancy of Al in α-Al₂O₃"], "method": "Every value is calculated by DFT, and not measured, in the plane-wave PAW program VASP 6.6.1. The cell has 190 sites, on a lattice from r²SCAN in our DFT code, with one mean-value k-point, a cutoff of 410 eV and the PAW files Al_GW, H and O. The start is the lowest state of this charge in an earlier search of many sites, shapes and spins, in r²SCAN and HSE06. Its relaxation is in the meta-GGA r²SCAN, as a closed shell. That state's bonds, charges and core levels are used to choose at most three atoms, within 5.5 Å of the defect. On that structure, r²SCAN, the screened hybrid HSE06 and the GGA PBEsol give each one's binding energy as the difference of two total energies (ΔSCF), without and with a whole core hole. Its electron leaves the cell, the valence electrons relax, and the atoms and the other core electrons are held. The hole has no spin, and there is no spin–orbit coupling. Such an energy holds a constant of the PAW file, so only its shift is given, from a reference in the same supercell. Our own code aligns each cell with the perfect one by its far atoms' core levels, and takes out the potential of a charged defect's images, as Kumagai and Oba's point charges (Phys. Rev. B 89, 195205) in the crystal's calculated static permittivity. Bader charges are from critic2, with the smooth valence density summed in the whole density's basins, so they can differ from all-electron ones. The warm-ups start from neutral atoms' density, which in a charged cell draws a harmless warning from VASP's mixer (BRMIX).", "definitions": "A positive shift is to a higher binding energy. It's that between two peaks of one sample, with one Fermi level, in the limit of few defects. A defect that moves the Fermi level also moves all the peaks together, which isn't counted. A charged defect's own potential is counted, with no screening by free carriers or by a nearby defect of the other sign. The initial-state part is from the Kohn–Sham core level in the ground state, and the screening part is the rest, which is negative where the electrons screen the hole better than at the reference. The final state is the one that an SCF with a closed shell reached, and there are no satellites, widths or intensities. Few atoms lie beside a dilute defect, so a shift doesn't show that its peak could be seen. A small v is a vacancy.", "lab_check": "This method missed its lab check, whose mark was a mean miss of 25%. On 36 shifts of a host's atom with one or two known bonds changed, r²SCAN's mean miss was 0.63 eV, or 56% of the measured shifts' mean size (59% in HSE06 and 52% in PBEsol). Of the 34 that were measured at 0.3 eV or more, it gave 33 the right sign and 1 almost no shift, but it gave the smaller shift of Si–H in silicon the wrong sign. All are lines of O, C, Si, Ge or As, so no metal's line was checked, and none was measured at a lone defect in a bulk crystal. They are of the same bond at a surface, at an interface or in a film, where its strain, screening and charge differ. Our shift was too large in 13 of the 14 where our defect was charged (mostly O–H), and too small in 15 of the 22 where it was neutral. On 6 shifts between two forms of a guest, mostly in heavily doped or implanted samples, r²SCAN's mean miss was 2.55 eV (89%), with every sign right. Most of that miss is from two shifts in SiO₂ between forms of opposite charge, which it made about 2.5 times too large.", "known_error": "In our tests in r²SCAN, a cell about twice as large moved 35 shifts at 16 charged defects by a mean 0.02 eV (1.5% of their mean size) and at most 0.08, and 12 shifts at 6 neutral ones by a mean 0.04 eV (6%) and at most 0.15, at a deep defect in silicon. A cutoff of 600 eV with harder PAW files for the light elements moved 20 shifts by a mean 0.01 eV (0.7%). Like atoms' core levels in the perfect cells differ by up to 0.04 eV, and mostly by under 0.01, so a shift of under 0.1 eV means little. Searching 61 defects again, with three times the random moves, found a lower state at 7 of their 183 stable charges (4%).", "notes": ["H has no core level.", "In our tests on a few gas molecules, the frozen core of this PAW file for Al put two Al 2p shifts a mean 0.15 eV (12%) off all-electron ΔSCF's in PySCF."], "lines": [{"line": "O 1s", "atom": "O2", "which": "an O that is bonded to H, and is on or near a site of its own, 1.0 Å from the nearest part of the defect", "neighbours_in_r²SCAN": "1 H at 0.99 Å and 3 Al at 1.87 to 1.99 Å", "Bader_charge_in_r²SCAN_e": -1.57, "against": "the line of O in the perfect crystal", "shift_eV": {"r²SCAN": 0.8, "HSE06": 0.82, "PBEsol": 0.69}, "agreement_between_methods": "The three methods agree on the sign. They span 0.13 eV, or 17% of their mean size.", "parts_in_r²SCAN_eV": {"initial_state": 0.45, "screening": 0.35}, "alignment_and_images_included_in_r²SCAN_eV": -0.75, "reference_sites_in_r²SCAN": [{"neighbours": "4 Al at 1.86 to 1.97 Å", "Bader_charge_e": -1.67}]}, {"line": "O 1s", "atom": "O4", "which": "of the O at and around the defect, the one with the largest initial-state shift, which is on or near a site of its own, 2.0 Å from the nearest part of the defect", "neighbours_in_r²SCAN": "3 Al at 1.77 to 1.85 Å", "Bader_charge_in_r²SCAN_e": -1.64, "against": "the line of O in the perfect crystal", "shift_eV": {"r²SCAN": -2.0, "HSE06": -1.99, "PBEsol": -1.93}, "agreement_between_methods": "The three methods agree on the sign. They span 0.07 eV, or 4% of their mean size.", "parts_in_r²SCAN_eV": {"initial_state": -2.07, "screening": 0.07}, "alignment_and_images_included_in_r²SCAN_eV": -0.75, "reference_sites_in_r²SCAN": [{"neighbours": "4 Al at 1.86 to 1.97 Å", "Bader_charge_e": -1.67}]}, {"line": "Al 2p", "atom": "Al9", "which": "of the Al at and around the defect, the one with the largest initial-state shift, which is on or near a site of its own, 2.5 Å from the nearest part of the defect", "neighbours_in_r²SCAN": "6 O at 1.84 to 1.98 Å", "Bader_charge_in_r²SCAN_e": 2.51, "against": "the line of Al in the perfect crystal", "shift_eV": {"r²SCAN": -1.42, "HSE06": -1.42, "PBEsol": -1.37}, "agreement_between_methods": "The three methods agree on the sign. They span 0.05 eV, or 4% of their mean size.", "parts_in_r²SCAN_eV": {"initial_state": -1.46, "screening": 0.04}, "alignment_and_images_included_in_r²SCAN_eV": -0.73, "reference_sites_in_r²SCAN": [{"neighbours": "6 O at 1.86 to 1.97 Å", "Bader_charge_e": 2.51}]}], "structure_in_r²SCAN": {"shape": "One H lies between the sites, with 1 O at 0.99 Å. A 6-fold site of Al is empty, 1.03 Å from the H.", "largest_force_eV_per_Å": 0.02, "nearest_and_most_shifted_atoms": {"columns": "atom, x, y and z (Å from the defect's middle), Bader charge (e), and initial-state shift (eV; Al 2p and O 1s) from its own site in the perfect crystal, or for one of the defect's own atoms from its reference", "rows": ["H1 -0.177 -0.295 0.386 +0.70 –", "O2 -0.739 -1.103 0.484 -1.57 +0.45", "O3 1.927 0.136 0.510 -1.64 -2.03", "O4 -0.594 1.880 0.509 -1.64 -2.07", "O5 0.935 -1.051 -1.826 -1.65 -1.97", "O6 0.952 1.625 -1.841 -1.64 -2.03", "O7 -1.378 0.290 -1.827 -1.64 -1.89", "Al8 0.214 -2.481 1.324 +2.51 -0.51", "Al9 0.175 0.292 -2.837 +2.51 -1.46", "Al10 -2.145 -1.010 -0.915 +2.51 -0.74", "Al11 -2.223 -1.077 1.790 +2.51 -0.47", "Al12 0.172 2.856 -0.852 +2.51 -1.18", "Al13 2.414 -0.995 -0.860 +2.51 -1.15", "O14 0.909 -1.205 2.631 -1.68 -0.61", "O15 -1.474 0.398 2.624 -1.68 -0.59", "O16 -2.924 0.183 0.455 -1.68 -0.61"]}, "primitive_cell_Å": ["-4.7596 0.0000 0.0000", "2.3798 -4.1219 0.0000", "-2.3798 1.3740 4.3321"], "supercell_matrix": [[-2, -3, -1], [0, 2, -1], [3, 0, -1]], "nearest_image_Å": 12.7}, "run_times": ["r²SCAN relaxation in VASP, with core levels and a triplet's single point (190 atoms): 768 s on 16 vCPUs (AMD EPYC).", "r²SCAN relaxation of the perfect cell in VASP, with core levels and Bader charges (190 atoms): 284 s on 16 vCPUs (AMD EPYC).", "r²SCAN single point in VASP, and its Bader charges in critic2, 2 runs (190 atoms): 185 to 226 s each on 16 vCPUs (AMD EPYC, Intel Xeon).", "r²SCAN single points without a core hole and with each, in VASP, from a semilocal warm-up, 3 runs (190 atoms): 305 to 531 s each on 16 vCPUs (AMD EPYC, Intel Xeon).", "HSE06 single point without a core hole, in VASP, from a semilocal warm-up, 2 runs (190 atoms): 979 to 1,344 s each on 16 vCPUs (AMD EPYC).", "HSE06 single point with a core hole, in VASP, from a semilocal warm-up, 5 runs (190 atoms): 1,090 to 1,273 s each on 16 vCPUs (AMD EPYC, Intel Xeon).", "PBEsol single points without a core hole and with each, in VASP, from a semilocal warm-up, 3 runs (190 atoms): 177 to 415 s each on 16 vCPUs (AMD EPYC, Intel Xeon).", "PBEsol single point without a core hole, in VASP, from a semilocal warm-up (190 atoms): 63 s on 16 vCPUs (Intel Xeon)."]}